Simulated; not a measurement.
{"formula": "BaGa2Se4", "space_group": "I422", "property": "second-order optical susceptibility", "method": {"name": "the symmetry of the structure as r²SCAN+rVV10 relaxed it, within 0.03 Å", "program": "dft", "known_error": "It is exact for that structure, but the relaxation can lose a weak distortion, and can't find one that the starting structure's symmetry forbids."}, "notes": ["It is zero at low frequency, since the point group allows only d₁₄ = −d₂₅, which Kleinman's symmetry forbids there. At higher frequencies d₁₄ needn't be zero.", "The remaining notes are on the crystal's structure and ground state.", "The gap in r²SCAN+rVV10 is typically 20 to 30% too narrow, by our tests."], "structure": {"cell": {"a": 7.995, "c": 6.242}, "sites": [["Ba", "2a", 0, 0, 0], ["Ga", "4c", 0, 0.5, 0], ["Se", "8j", 0.1636, 0.6636, 0.25]], "relaxed_in": "r²SCAN+rVV10", "starting_structure": "a calculated one from the Open Quantum Materials Database"}, "values": {"powder_d_pm_per_V": 0.0, "largest_d_with_pump_and_harmonic_polarised_alike_pm_per_V": 0.0}, "ground_state": {"method": "r²SCAN+rVV10", "program": "dft", "energy_above_hull_meV_per_atom": 8, "magnetic_order": "none"}, "notes_on_the_results": {"notes": ["The remaining notes are on the crystal's structure and ground state.", "The crystal lies 8 meV per atom above another structure of this formula, one from the Materials Project in space group Cccm."]}}